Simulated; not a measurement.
{"formula": "AgN2Br", "space_group": "Amm2", "property": "band gap", "method": {"name": "HSE06, without phonons or spin–orbit coupling, but for the values that name the coupling", "program": "dft", "known_error": "In our tests on 80 compounds of Cu or Ag, HSE06 missed the measured gap by 0.35 eV on average, and was usually too narrow."}, "notes": ["Coordinates of k are in the reciprocal axes of the conventional cell."], "values": {"band_gap_eV": 3.31, "gap_type": "direct", "valence_top_at": "Γ", "conduction_bottom_at": "Γ", "least_direct_gap_eV": 3.31, "band_gap_with_spin_orbit_eV": 3.3}, "structure": {"cell": {"a": 5.541, "b": 4.583, "c": 7.673}, "sites": [["Ag", "2a", 0, 0, 0], ["N", "2b", 0.5, 0, 0.2006], ["N", "2b", 0.5, 0, 0.3433], ["Br", "2a", 0, 0, 0.6611]], "relaxed_in": "r²SCAN+rVV10", "starting_structure": "a calculated one from the Alexandria database"}, "ground_state": {"method": "r²SCAN+rVV10", "program": "dft", "energy_above_hull_meV_per_atom": 98, "band_gap_eV": 2.37, "magnetic_order": "none"}, "notes_on_the_results": {"notes": ["The valence bands are as high at the zone-boundary point k = (0.5, 0, 0), to within 0.01 eV.", "The gap with spin–orbit coupling is HSE06's, less the 0.01 eV that the coupling takes from the gap in r²SCAN on this structure.", "The remaining notes are on the crystal's structure and ground state.", "The crystal's relaxation began in space group P1 with 4 atoms in the primitive cell, and ended within 0.03 Å of the higher symmetry of space group Amm2."]}, "run_times": {"this_property": ["HSE06 single point (4 atoms, 100 k-points): 12 s on 16 vCPUs (Intel Xeon).", "r²SCAN single point, 2 runs (4 atoms): 6 s (100 k-points) and 16 s (432 k-points) on 4 vCPUs (Intel Xeon).", "r²SCAN single point with band energies, 2 runs (4 atoms, 100 k-points): 9 s (bands at 17 k-points) and 20 s (bands at 325 k-points) on 4 vCPUs (Intel Xeon).", "r²SCAN+SOC single point with band energies (4 atoms, 100 k-points, with a search for the band edges over many further k-points): 13 s on 16 vCPUs (Intel Xeon).", "Together these used 10 vCPU-minutes.", "Of these, the runs added for a study of the band edges with spin–orbit coupling (methods run: r²SCAN, r²SCAN+SOC) used 6.9 vCPU-minutes.", "A calculation may also rest on runs that weren't added for it."]}}